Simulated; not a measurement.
{"formula": "Ba2Zn4SnGe3", "space_group": "P-4m2", "property": "Bader charges", "method": {"name": "r²SCAN, with Bader's analysis of the density", "program": "our DFT code", "known_error": "In our tests on over 100 crystals, our DFT code's and VASP's mean charges of an element differed by 0.01 e in the median, and by about 0.3 e at most, in perchlorates, where our DFT code's match a calculation with all the electrons."}, "notes": ["Sites are numbered by element in the order of the structure's list, and are given only where an element's atoms differ by 0.05 e or more.", "A Bader charge is not an oxidation state: in a salt it's usually smaller, and in an alloy it also counts how the atoms share the space.", "Our own script averages the atoms' charges, and gives any maximum of the density on a bond between two like atoms of a non-metal or metalloid to those atoms.", "Electrons between the atoms, as in an electride, count as an atom's unless the density has a maximum there.", "The values leave out spin–orbit coupling."], "values": {"mean_charges_e": {"Ba": 1.24, "Zn": 0.06, "Sn": -0.32, "Ge": -0.79}, "charges_of_unlike_sites_e": {"Zn1": 0.14, "Zn2": 0.14, "Zn3": -0.02, "Ge1": -0.57, "Ge2": -0.9}, "mean_basin_volumes_Å3": {"Ba": 25.9, "Zn": 17.4, "Sn": 27.4, "Ge": 25.4}}, "structure": {"cell": {"a": 4.559, "c": 10.835}, "sites": [["Ba", "2g", 0, 0.5, 0.2378], ["Zn", "1a", 0, 0, 0], ["Zn", "1b", 0.5, 0.5, 0], ["Zn", "2g", 0, 0.5, 0.6407], ["Sn", "1c", 0.5, 0.5, 0.5], ["Ge", "1d", 0, 0, 0.5], ["Ge", "2g", 0, 0.5, 0.8749]], "relaxed_in": "r²SCAN", "starting_structure": "a calculated one from the Alexandria database"}, "ground_state": {"method": "r²SCAN", "program": "our DFT code", "energy_above_hull_meV_per_atom": 10, "magnetic_order": "none"}, "run_times": {"this_property": ["Our DFT code, r²SCAN single point with Bader charges (10 atoms, 384 k-points): 43 s on 4 vCPUs (AMD EPYC)."]}}